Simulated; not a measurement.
{"formula": "Co3Al3Si", "space_group": "R-3m", "property": "phonon spectrum", "method": {"name": "harmonic phonons by finite displacements in r²SCAN", "program": "The DFT code for the forces and phonopy 4.13 for the interpolation, with our own scripts for the force constants and sums", "known_error": "In our tests on crystals that r²SCAN makes magnetic metals, the highest optical frequency at Γ, without any longitudinal shift, was typically 4% from the measured one and at worst 19% (12 crystals), but it gave a stable ferromagnet (hcp Co) a large imaginary mode in two programs."}, "notes": ["The force constants are from frozen waves at 6 distinct wavevectors, on a superlattice that is at least 11 Å across.", "The electrons are smeared by 0.15 eV, which weakens any anomaly that comes from the Fermi surface.", "The sums over the modes are given whether or not the crystal survives to each temperature, and leave out anharmonicity, thermal expansion, the electrons' part and the spins' part.", "The k-points can move a metal's low modes far: in our tests a denser mesh raised one by half in one metal, and made a large imaginary one real in another.", "The spectrum is that of this magnetic state, and weak moments that the real metal lacks could hide an instability.", "An instability that the Fermi surface causes between the calculated wavevectors could be missed, as could a weak one to a uniform strain.", "The Debye temperature is that of a Debye spectrum with the same mean frequency, and can lie far from the usual one, which rests on the sound waves.", "The dispersion's lines are in the reciprocal axes of the conventional cell, and run from Γ up to the wave that doubles the primitive cell. A point with * is interpolated, which is least sure for the lowest branches, and can make a real mode imaginary.", "Wavevectors q are in the reciprocal axes of the conventional cell. After ≡ comes the shortest equivalent one.", "The remaining notes are on the crystal's structure and ground state.", "r²SCAN puts the magnetic metals Cr, Fe and Co too low in energy beside many of their compounds, so one that has been made can seem unstable, most of all where that element is among its competing phases.", "r²SCAN can give a metal moments that are too large, or that the real one lacks, and can choose the wrong order."], "structure": {"cell": {"a": 7.826, "c": 4.91}, "sites": [["Co", "9d", 0.5, 0, 0.5], ["Al", "9e", 0.5, 0, 0], ["Si", "3a", 0, 0, 0]], "relaxed_in": "r²SCAN", "starting_structure": "a calculated one from the Alexandria database"}, "values": {"has_imaginary_modes": false, "highest_frequency_cm-1": 446, "optical_frequencies_at_gamma_cm-1": [105, 186, 186, 190, 212, 212, 214, 216, 269, 269, 299, 299, 371, 371, 373, 415, 415, 446], "frequencies_at_zone_boundary_cm-1": {"q = (0, 1/2, 1) ≡ (1/2, 1/2, 0)": [107, 137, 149, 187, 187, 188, 201, 207, 221, 228, 233, 243, 262, 316, 337, 351, 374, 379, 396, 397, 426], "q = (1/2, 0, 1/2)": [130, 137, 155, 160, 166, 188, 188, 203, 208, 229, 241, 254, 267, 322, 330, 357, 357, 382, 387, 410, 431], "q = (0, 0, 3/2) ≡ (0, 1, 1/2)": [159, 159, 164, 173, 173, 207, 226, 226, 234, 250, 254, 277, 277, 305, 305, 346, 368, 368, 372, 437, 437]}, "dispersion_cm-1": {"(ζ, 0, 0)": {"ζ = 0": [0, 0, 0, 105, 186, 186, 190, 212, 212, 214, 216, 269, 269, 299, 299, 371, 371, 373, 415, 415, 446], "ζ = 3/8*": [77, 82, 119, 142, 185, 186, 190, 206, 210, 214, 226, 260, 268, 303, 311, 368, 369, 376, 409, 412, 438], "ζ = 3/4*": [127, 141, 158, 177, 180, 195, 196, 198, 218, 226, 237, 243, 270, 317, 330, 364, 368, 374, 392, 408, 422], "ζ = 9/8*": [137, 148, 163, 180, 188, 191, 200, 203, 205, 221, 243, 245, 275, 322, 330, 365, 370, 375, 382, 409, 417], "ζ = 3/2": [107, 137, 149, 187, 187, 188, 201, 207, 221, 228, 233, 243, 262, 316, 337, 351, 374, 379, 396, 397, 426]}, "(ζ, ζ, 0)": {"ζ = 0": [0, 0, 0, 105, 186, 186, 190, 212, 212, 214, 216, 269, 269, 299, 299, 371, 371, 373, 415, 415, 446], "ζ = 1/6*": [60, 63, 108, 121, 186, 188, 188, 209, 211, 213, 222, 264, 269, 301, 306, 368, 372, 374, 412, 413, 441], "ζ = 1/4*": [83, 87, 139, 152, 181, 187, 189, 207, 211, 213, 230, 257, 268, 304, 315, 363, 373, 375, 408, 410, 436], "ζ = 1/3*": [98, 108, 159, 173, 183, 187, 189, 206, 215, 215, 237, 248, 266, 309, 325, 358, 373, 377, 403, 405, 431], "ζ = 1/2": [107, 137, 149, 187, 187, 188, 201, 207, 221, 228, 233, 243, 262, 316, 337, 351, 374, 379, 396, 397, 426]}, "(0, 0, ζ)": {"ζ = 0": [0, 0, 0, 105, 186, 186, 190, 212, 212, 214, 216, 269, 269, 299, 299, 371, 371, 373, 415, 415, 446], "ζ = 3/8*": [99, 99, 136, 156, 181, 181, 190, 206, 216, 216, 226, 264, 264, 315, 315, 367, 367, 368, 406, 406, 435], "ζ = 3/4": [152, 152, 171, 171, 179, 184, 189, 193, 193, 205, 254, 254, 279, 331, 331, 361, 369, 369, 399, 399, 405], "ζ = 9/8*": [143, 143, 177, 194, 194, 195, 199, 199, 209, 230, 246, 246, 272, 322, 322, 367, 371, 371, 372, 422, 422], "ζ = 3/2": [159, 159, 164, 173, 173, 207, 226, 226, 234, 250, 254, 277, 277, 305, 305, 346, 368, 368, 372, 437, 437]}}, "density_of_states": {"bin_width_cm-1": 25, "percent_of_modes": [0, 0, 0, 1, 3, 6, 8, 14, 13, 8, 8, 0, 7, 2, 12, 6, 6, 5]}, "mean_frequency_cm-1": 262, "mean_frequency_by_element_cm-1": {"Co": 216, "Al": 306, "Si": 270}, "debye_temperature_of_the_mean_frequency_K": 503, "widest_gap_cm-1": 18, "branch_groups": [{"branches": 13, "range_cm-1": [0, 281], "kinetic_energy_percent": {"Co": 62, "Al": 29}}, {"branches": 2, "range_cm-1": [299, 337], "kinetic_energy_percent": {"Si": 68, "Al": 23}}, {"branches": 6, "range_cm-1": [346, 446], "kinetic_energy_percent": {"Al": 80, "Co": 13}}], "zero_point_energy_meV_per_atom": 48.8, "vibrational_free_energy_meV_per_atom": {"50 K": 49, "100 K": 47, "200 K": 37, "298 K": 18, "600 K": -80, "1000 K": -269}, "vibrational_entropy_J_per_K_mol_atoms": {"50 K": 0.7, "100 K": 4.7, "200 K": 14.6, "298 K": 22.6, "600 K": 38.8, "1000 K": 51.2}, "isochoric_heat_capacity_J_per_K_mol_atoms": {"50 K": 2.4, "100 K": 9.8, "200 K": 18.5, "298 K": 21.6, "600 K": 24.0, "1000 K": 24.6}, "isochoric_specific_heat_at_298_K_J_per_g_K": 0.529, "mean_on_site_force_constant_N_per_m": {"Co": 180, "Al": 165, "Si": 132}, "rms_displacement_along_one_axis_at_298_K_Å": {"Co": 0.063, "Al": 0.073, "Si": 0.076}, "rms_displacement_along_one_axis_at_0_K_Å": {"Co": 0.038, "Al": 0.049, "Si": 0.05}, "rms_displacement_by_axis_at_298_K_Å": {"Co": {"c": 0.062, "perpendicular to c": 0.063}, "Al": {"c": 0.065, "perpendicular to c": 0.077}, "Si": {"c": 0.097, "perpendicular to c": 0.063}}}, "ground_state": {"method": "r²SCAN", "program": "dft", "energy_above_hull_meV_per_atom": 93, "magnetic_order": "ferromagnetic"}, "notes_on_the_results": {"notes": ["The zone's boundary is listed only where a wave doubles the cell. The softest mode there has 58% of its kinetic energy on Co and 42% on Al, and moves the atoms mostly perpendicular to c. Al moves furthest.", "The forces are those of its calculated ferromagnetic order at 0 K."]}, "run_times": {"this_property": ["r²SCAN single point (7 atoms, 1,280 k-points, spin-polarised): 33 s on 4 vCPUs (Intel Xeon).", "r²SCAN single point, 35 runs (spin-polarised): from 43 s (7 atoms, 1,280 k-points) to 13 min (14 atoms, 640 k-points) on 16 vCPUs (Intel Xeon), summing to 94 min.", "phonopy, phonon spectrum and thermal properties from given force constants (7 atoms): 1 s on 4 vCPUs (AMD EPYC).", "phonopy, phonon density of states from given force constants (7 atoms): 1 s on 4 vCPUs (AMD EPYC).", "phonopy, phonon dispersion from given force constants (7 atoms): 1 s on 4 vCPUs (AMD EPYC).", "Together these used 25 vCPU-hours."]}}